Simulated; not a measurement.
{"formula": "Ag3OF2", "space_group": "Pnma", "property": "relaxed structure and formation energy", "method": {"name": "r²SCAN", "program": "dft", "known_error": "On oxides and halides in our tests, it missed measured formation enthalpies by 0.07 eV per atom and volumes by 1% on average. Its competing phases and elements may have used any of our builds. Put on one zero, their energies agreed within 0.13 meV per atom in nine of ten, but about one magnetic run in fifty ended in another state."}, "notes": ["DFT took every step of the relaxation. No distortion of lower symmetry was looked for, except any that an order of spins or orbitals brings, so the crystal may be unstable against one.", "The hull is built from a list of measured and predicted phases of these elements, in the same method. Most of those were relaxed by a learned potential and then loosely by DFT, which in a few left the potential's cell as it was.", "In our tests the cohesive energies of 22 transition metals missed by 0.4 eV per atom on average, and a compound carries its elements' errors in proportion.", "The states at the Fermi level are averaged over about 0.1 eV.", "A label such as Ag1 counts that element's sites, in the structure's order.", "The formation energy is relative to fcc Ag, O₂ molecules and F₂ molecules.", "Our list of phases has no other structure of this formula, so none was compared.", "Without a U, r²SCAN can turn an insulating oxide or halide with moments into a metal.", "r²SCAN can give a metal moments that are too large, or that the real one lacks, and can choose the wrong order."], "values": {"formation_energy_eV_per_atom": -0.779, "energy_above_hull_meV_per_atom": 48, "cohesive_energy_eV_per_atom": 2.98, "band_gap_eV": 0.0, "states_at_fermi_level_per_eV_per_atom": 0.34, "unenhanced_sommerfeld_coefficient_mJ_per_K2_per_mol_of_atoms": 0.81, "density_g_per_cm3": 7.63, "volume_Å3_per_atom": 13.7, "magnetic_order": "antiferromagnetic", "kind_of_order_is_decided_in_this_method": true, "net_moment_μB_per_formula_unit": 0.0, "dimensions_of_bonding": 3, "is_polar": false, "nearest_neighbours_Å": {"Ag–O": 2.17, "Ag–F": 2.29}, "neighbours": {"Ag1": "3 O (2 at 2.37 and 1 at 2.61 Å), 3 F (2 at 2.46 and 1 at 2.54 Å) and 3 Ag (1 at 2.83 and 2 at 3.13 Å) [AgO₃F₃ octahedron, uneven bonds, angles 75 to 118°]", "Ag2": "2 O at 2.17 and 2.20 Å and 4 F (1 at 2.39, 2 at 2.45 and 1 at 2.48 Å) [AgO₂F₄ octahedron, uneven bonds, angles 74 to 106°]", "Ag3": "1 O at 2.24 Å, 4 F (1 at 2.29, 2 at 2.41 and 1 at 2.46 Å) and 3 Ag (1 at 2.83 and 2 at 3.13 Å) [distorted AgOF₄ square pyramid]", "O": "6 Ag at 2.17 to 2.61 Å", "F1": "6 Ag at 2.39 to 2.54 Å", "F2": "5 Ag (1 at 2.29, 2 at 2.45 and 2 at 2.46 Å)"}, "lowest_mixture_of_other_formulas": [{"formula": "Ag5F4", "space_group": "C2/m", "share_of_atoms": 0.75, "formation_energy_eV_per_atom": -1.064, "structure_is_from": "our own calculations"}, {"formula": "AgO", "space_group": "P2_1/c", "share_of_atoms": 0.167, "formation_energy_eV_per_atom": -0.156, "structure_is_from": "the Materials Project"}, {"formula": "O2", "space_group": "C2/m", "share_of_atoms": 0.083, "formation_energy_eV_per_atom": -0.028, "structure_is_from": "the Materials Project"}], "energy_above_that_mixture_meV_per_atom": 48}, "structure": {"cell": {"a": 6.591, "b": 4.71, "c": 10.594}, "sites": [["Ag", "4c", 0.1078, 0.25, 0.0901], ["Ag", "4c", 0.136, 0.25, 0.7519], ["Ag", "4c", 0.1822, 0.25, 0.4453], ["O", "4c", 0.3866, 0.25, 0.6144], ["F", "4c", 0.3792, 0.25, 0.9194], ["F", "4c", 0.4325, 0.25, 0.2053]], "relaxed_in": "r²SCAN", "before_relaxation": {"source": "a calculated one from the Alexandria database", "space_group": "Pnma", "cell": {"a": 6.723, "b": 4.698, "c": 11.121}, "sites": [["Ag", "4c", 0.1027, 0.25, 0.099], ["Ag", "4c", 0.1205, 0.25, 0.7504], ["Ag", "4c", 0.1784, 0.25, 0.4544], ["O", "4c", 0.372, 0.25, 0.6211], ["F", "4c", 0.3505, 0.25, 0.9273], ["F", "4c", 0.4467, 0.25, 0.1999]]}}, "notes_on_the_results": {"notes": ["Through its 3 O and 3 F, Ag1 shares edges with 10 Ag, and corners with 8 Ag (Ag–O/F–Ag 71 to 178°). Through its 2 O and 4 F, Ag2 shares edges with 10 Ag, and corners with 8 Ag (Ag–F/O–Ag 88 to 178°). Through its 1 O and 4 F, Ag3 shares edges with 8 Ag, and corners with 8 Ag (Ag–O/F–Ag 71 to 168°)."]}, "run_times": {"relaxation_and_ground_state": ["The learned potential PET-MAD, first guess at the structure, which DFT may not use (24 atoms): 16 s on 4 vCPUs (AMD EPYC).", "r²SCAN single point, 13 runs (24 atoms): from 10 s (60 k-points, light settings) to 5.1 min (288 k-points, spin-polarised) on 4 vCPUs, summing to 16 min.", "r²SCAN single point, 18 runs (spin-polarised): from 7 s (24 atoms, 60 k-points, light settings) to 2.4 min (48 atoms, 144 k-points) on 16 vCPUs, summing to 11 min.", "r²SCAN single point, 2 runs (48 atoms, 32 k-points, spin-polarised, light settings): 3 to 4 s each on one H100 GPU.", "r²SCAN relaxation, 5 runs (24 atoms): from 21 s (48 k-points, spin-polarised, 7 steps) to 81 s (288 k-points, spin-polarised, 8 steps) on 16 vCPUs (AMD EPYC), summing to 3.5 min.", "r²SCAN relaxation, 2 runs (spin-polarised): 5 s (24 atoms, 120 k-points, 7 steps) and 14 s (48 atoms, 144 k-points, 9 steps) on one H100 GPU.", "r²SCAN single point, 3 runs (24 atoms, 60 k-points, spin-polarised, light settings): 40 s to 1.9 min each on 16 vCPUs (AMD EPYC), summing to 3.4 min.", "r²SCAN single point with band energies, 2 runs (48 atoms, 144 k-points, bands at 97 k-points, spin-polarised): 2.2 to 8.8 min each on 16 vCPUs (AMD EPYC).", "Together these used 8.8 vCPU-hours and 27 s of an H100."]}}